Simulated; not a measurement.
{"formula": "Sr4AgAuN", "space_group": "Cmcm", "property": "plasma frequency and Fermi velocity", "method": {"name": "r²SCAN", "program": "The DFT code and BoltzTraP2 26.3.1", "known_error": "In our tests on 28 metals, its plasma frequencies missed the measured ones by 13% in the median and were mostly too high, most of all in the magnets Fe and FeSn, at 1.7 and 2.6 times the measured."}, "notes": ["BoltzTraP2 interpolated the bands from 574 irreducible k-points. The sums over the Fermi surface are at 300 K, without spin–orbit coupling. The plasma frequency is Drude's, unscreened. All electrons are taken to have one mean free path λ, which isn't calculated. Correlations that make electrons heavier are left out."], "structure": {"cell": {"a": 7.275, "b": 15.979, "c": 7.244}, "sites": [["Sr", "4c", 0, 0.0834, 0.25], ["Sr", "4c", 0, 0.413, 0.25], ["Sr", "8d", 0.25, 0.25, 0], ["Ag", "4c", 0, 0.6127, 0.25], ["Au", "4c", 0, 0.8825, 0.25], ["N", "4c", 0, 0.2499, 0.25]], "relaxed_in": "r²SCAN", "starting_structure": "a calculated one from the Alexandria database"}, "values": {"plasma_frequency_eV": 2.63, "rms_fermi_velocity_1e5_m_per_s": 4.29, "resistivity_times_mean_free_path_1e-16_ohm_m2": 33.1, "lowest_plasma_frequency_eV": 2.31, "highest_plasma_frequency_eV": 2.83, "resistivity_times_mean_free_path_along_best_axis_1e-16_ohm_m2": 31.0, "resistivity_times_mean_free_path_along_worst_axis_1e-16_ohm_m2": 36.1}, "ground_state": {"method": "r²SCAN", "program": "dft", "energy_above_hull_meV_per_atom": 79, "magnetic_order": "none"}, "notes_on_the_results": {"notes": ["The plasma frequency is 2.83 eV along c, 2.73 along a and 2.31 along b, with a root mean square of 2.63. On their own k-mesh, these sums have 0.43 states per eV and atom at the Fermi level.", "The resistivity times λ is 31.0 × 10⁻¹⁶ Ω m² along c, 32.5 along a and 36.1 along b, with a harmonic mean of 33.1."]}, "run_times": {"this_property": ["r²SCAN single point with band energies, 7 runs (14 atoms, 120 k-points): from 11 s (bands at 42 k-points) to 37 s (bands at 320 k-points) on 16 vCPUs (AMD EPYC), summing to 2.8 min.", "BoltzTraP2, band interpolation and Boltzmann transport, 4 runs (14 atoms, 6 bands): from 2 s (42 irreducible k-points) to 4 s (574 irreducible k-points) on 4 vCPUs (AMD EPYC), summing to 12 s.", "Together these used 46 vCPU-minutes."]}}